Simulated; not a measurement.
{"formula": "Na3Ce3US8", "space_group": "R-3m", "property": "magnetic ground state among collinear orders", "method": {"name": "r²SCAN+rVV10", "program": "dft", "known_error": "On compounds of Ce, Yb and the actinides in our tests, it told rightly whether a magnet has a net moment or is an antiferromagnet in 29 of 41, and gave moments to 30 of 43 that have no magnetic order. Its competing phases and elements may have used any of our builds. Put on one zero, their energies agreed within 0.13 meV per atom in nine of ten, but about one magnetic run in fifty ended in another state."}, "notes": ["The moments are spins alone, and a site's is that within a sphere whose radius is about 0.4 of its atom's shortest bond.", "A label such as S2 counts that element's sites, in the structure's order.", "r²SCAN leaves the 4f electron of trivalent Ce at the Fermi level, which can make an insulator a metal. A partly filled 4f shell has several states in r²SCAN, and a calculation can end in one that is up to 0.1 eV per atom above the lowest.", "A partly filled 5f shell has several states in r²SCAN, and a calculation can end in one that is up to 0.1 eV per atom above the lowest, with another gap and another ranking of the magnetic orders.", "The moments on uranium are the spins alone, without the orbital moment, which opposes the spin and is usually as large or larger. The real moments on uranium, and their order, may be quite different, or they may vanish.", "r²SCAN puts the filled 5f levels of uranium too high and the empty ones too low, so the real gap may be much wider than r²SCAN's.", "The moment on Ce is the spin alone, without the orbital moment, which opposes the spin and is usually larger."], "caution": "Some of these results are doubtful; see the notes after them.", "values": {"magnetic_order": "ferromagnetic", "kind_of_order_is_decided_in_this_method": false, "net_moment_μB_per_formula_unit": 5.0, "magnetisation_T": 0.15, "site_moments_μB": {"Ce": 0.99, "U": 1.9, "S2": -0.04}, "list_of_orders": [{"order": "parallel spins", "energy_meV_per_magnetic_atom": 0}, {"order": "spins opposed in none of the Ce–Ce pairs at 4.15 Å, all at 6.92 Å and none of the Ce–U pairs at 4.15 Å", "energy_meV_per_magnetic_atom": 0.1}, {"order": "spins opposed in 2/3 of the Ce–Ce pairs at 4.15 Å, 2/3 at 6.92 Å and 1/3 of the Ce–U pairs at 4.15 Å", "energy_meV_per_magnetic_atom": 1.6}, {"order": "Ce opposed to U (spins opposed in none of the Ce–Ce pairs at 4.15 Å, none at 6.92 Å and all of the Ce–U pairs at 4.15 Å)", "energy_meV_per_magnetic_atom": 3.3}]}, "structure": {"cell": {"a": 8.298, "c": 19.48}, "sites": [["Na", "9d", 0.5, 0, 0.5], ["Ce", "9e", 0.5, 0, 0], ["U", "3a", 0, 0, 0], ["S", "6c", 0, 0, 0.2541], ["S", "18h", 0.1592, 0.8408, 0.0757]], "relaxed_in": "r²SCAN+rVV10", "starting_structure": "a calculated one from the Alexandria database"}, "ground_state": {"method": "r²SCAN+rVV10", "program": "dft", "energy_above_hull_meV_per_atom": null}, "notes_on_the_results": {"notes": ["By their coarse meshes of k-points, the list's energies can be several meV off.", "The magnetic order is undecided, since the lowest states are too close to rank with confidence. One of them has opposed spins and no net moment, and the values are for another.", "This is the lowest state found from seven collinear starts. The list's distances and energies, per Ce or U atom, are from rougher runs with fewer k-points, on the structure relaxed from parallel spins. With the full k-points, and relaxed only where that promised a gain, the best other state lies 0.1 meV per Ce or U atom higher. The list leaves out further states.", "The f electrons can settle in several states here, and a plain start needn't reach the lowest. So after a first relaxation and search of the magnetic orders, the DFT code searched for it, on coarse settings and with no symmetry imposed. The r²SCAN+rVV10 structure and order were then found again, starting from that search's orbitals, which have less symmetry than the structure that is given, as the final ones may. A lower state may still exist, as in a larger cell. The starts and orders that this record tells of are the second search's. Each search of the orbitals was also tried with a negligible U, of 10⁻⁶ eV, which can change where it ends. The crystal isn't compared with competing phases, since their orbitals weren't searched in that way. The ground state wasn't run with spin–orbit coupling."]}}